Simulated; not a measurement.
{"formula": "MnSn2Te4", "space_group": "C2/m", "property": "relaxed structure and formation energy", "method": {"name": "r²SCAN+rVV10", "program": "dft"}, "notes": ["A learned potential took the relaxation's first steps, and DFT finished it. No distortion of lower symmetry was looked for, except any that an order of spins or orbitals brings, so the crystal may be unstable against one.", "The values with spin–orbit coupling rest on a further run, with no atom moved and the spins started along c. All the others leave it out.", "The hull is built from a list of measured and predicted phases of these elements, in the same method. Most of those were relaxed by a learned potential and then loosely by DFT, which in a few left the potential's cell as it was.", "In our tests the cohesive energies of 22 transition metals missed by 0.4 eV per atom on average, and a compound carries its elements' errors in proportion.", "The states at the Fermi level are averaged over about 0.1 eV.", "A label such as Te1 counts that element's sites, in the structure's order.", "The formation energy is relative to antiferromagnetic δ-Mn (lower in r²SCAN+rVV10 than its usual form), grey Sn and trigonal Te.", "Our list of phases has no other structure of this formula, so none was compared.", "r²SCAN+rVV10 can give a metal moments that are too large, or that the real one lacks, and can choose the wrong order."], "values": {"formation_energy_eV_per_atom": -0.289, "energy_above_hull_meV_per_atom": 48, "cohesive_energy_eV_per_atom": 3.2, "band_gap_eV": 0.0, "states_at_fermi_level_per_eV_per_atom": 0.32, "unenhanced_sommerfeld_coefficient_mJ_per_K2_per_mol_of_atoms": 0.76, "density_g_per_cm3": 6.34, "volume_Å3_per_atom": 30.03, "magnetic_order": "antiferromagnetic", "kind_of_order_is_decided_in_this_method": true, "net_moment_μB_per_formula_unit": 0.0, "formation_energy_with_spin_orbit_eV_per_atom": -0.283, "band_gap_with_spin_orbit_eV": 0.0, "states_at_fermi_level_with_spin_orbit_per_eV_per_atom": 0.34, "dimensions_of_bonding": 3, "is_polar": false, "nearest_neighbours_Å": {"Mn–Te": 2.8, "Sn–Te": 2.95}, "neighbours": {"Mn": "6 Te (4 at 2.80 and 2 at 2.94 Å) [MnTe₆ octahedron, angles 85 to 95°]", "Sn": "6 Te at 2.95 to 3.23 Å [SnTe₆ octahedron, angles 79 to 97°]", "Te1": "1 Mn at 2.94 Å and 3 Sn (2 at 2.95 and 1 at 3.04 Å)", "Te2": "2 Mn at 2.80 Å (95° apart) and 3 Sn (1 at 3.12 and 2 at 3.23 Å)"}, "shortest_distances_of_other_pairs_Å": {"Mn–Sn": 3.67, "Sn–Sn": 3.95}, "lowest_mixture_of_other_formulas": [{"formula": "SnTe", "space_group": "Fm-3m", "share_of_atoms": 0.571, "formation_energy_eV_per_atom": -0.283, "structure_is_from": "the Materials Project"}, {"formula": "MnTe2", "space_group": "P-3m1", "share_of_atoms": 0.429, "formation_energy_eV_per_atom": -0.41, "structure_is_by_analogy": true}], "energy_above_that_mixture_meV_per_atom": 48}, "structure": {"cell": {"a": 15.377, "b": 4.131, "c": 7.333, "beta": 115.52}, "sites": [["Mn", "2a", 0, 0, 0], ["Sn", "4i", 0.2633, 0, 0.2836], ["Te", "4i", 0.1108, 0, 0.4424], ["Te", "4i", 0.3863, 0, 0.0388]], "relaxed_in": "r²SCAN+rVV10", "before_relaxation": {"source": "a calculated one from the Alexandria database", "space_group": "C2/m", "cell": {"a": 15.253, "b": 4.146, "c": 7.581, "beta": 115.56}, "sites": [["Mn", "2a", 0, 0, 0], ["Sn", "4i", 0.2688, 0, 0.2945], ["Te", "4i", 0.106, 0, 0.428], ["Te", "4i", 0.3889, 0, 0.0332]]}}, "notes_on_the_results": {"notes": ["Through its 6 Te, Mn shares faces with 2 Sn, edges with 2 Mn, and corners with 12 Sn. Through its 6 Te, Sn shares a face with 1 Mn, edges with 6 Sn, and corners with 6 Mn.", "The MnTe₂ in the mixture lies 5 meV per atom below a measured form, which is in space group Pa-3 (COD 1011352)."], "on_the_method": {"known_error": "On compounds with a large volume per atom in our tests, it missed measured formation enthalpies by 0.06 eV per atom and volumes by 1.7% on average. Its competing phases and elements may have used any of our builds. Put on one zero, their energies agreed within 0.13 meV per atom in nine of ten, but about one magnetic run in fifty ended in another state."}}, "run_times": {"relaxation_and_ground_state": ["The learned potential PET-OMat, first guess at the structure, which DFT may not use (7 atoms): 7 s on 4 vCPUs (AMD EPYC).", "r²SCAN+rVV10 single point (7 atoms, 48 k-points, spin-polarised): 12 s on 4 vCPUs (AMD EPYC).", "r²SCAN+rVV10 single point, 12 runs (spin-polarised): from 6 s (7 atoms, 160 k-points, light settings) to 27 s (14 atoms, 225 k-points) on 16 vCPUs (AMD EPYC), summing to 2.4 min.", "r²SCAN+rVV10 relaxation, 2 runs (spin-polarised): 37 s (14 atoms, 108 k-points, 7 steps) and 38 s (7 atoms, 200 k-points, 10 steps) on 16 vCPUs (AMD EPYC).", "r²SCAN+rVV10 single point with band energies (14 atoms, 225 k-points, bands at 183 k-points, spin-polarised): 72 s on 16 vCPUs (AMD EPYC).", "r²SCAN+rVV10 single point with density of states (14 atoms, 54 k-points, 432-point k-mesh for the density of states, spin-polarised): 33 s on 16 vCPUs (AMD EPYC).", "r²SCAN+rVV10+SOC single point with density of states (14 atoms, 54 k-points, 432-point k-mesh for the density of states): 1.7 min on 16 vCPUs (AMD EPYC).", "Together these used 1.9 vCPU-hours."]}}